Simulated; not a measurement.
{"formula": "Sr2CuAu4Ga3", "space_group": "P-4m2", "property": "Mössbauer parameters", "of": {"nucleus": "197Au"}, "method": {"name": "r²SCAN", "program": "dft", "known_error": "Those of linear gold(I) were 11 to 38% too small, and those of square-planar gold(III) up to 1.9 mm/s off, most of all where the measured one is near zero."}, "notes": ["Spin–orbit coupling is left out, which can move the gradients at and beside Au. In our tests it moved some heavy elements' by next to nothing, and Bi's in Bi₂Se₃ by over half.", "The line was fitted to shifts from −1.47 to +2.45 mm/s, so one outside that range may be further off."], "values": {"sites": {"Au1": {"isomer_shift_mm_per_s": null, "quadrupole_splitting_mm_per_s": 0.78, "Vzz_1e21_V_per_m2": 7.32, "asymmetry": 0, "Vzz_axis": "along c"}, "Au2": {"isomer_shift_mm_per_s": null, "quadrupole_splitting_mm_per_s": 0.52, "Vzz_1e21_V_per_m2": 4.88, "asymmetry": 0, "Vzz_axis": "along c"}, "Au3": {"isomer_shift_mm_per_s": null, "quadrupole_splitting_mm_per_s": 1.13, "Vzz_1e21_V_per_m2": 10.6, "asymmetry": 0.16, "Vzz_axis": "at right angles to c"}}}, "structure": {"cell": {"a": 4.513, "c": 10.347}, "sites": [["Sr", "2g", 0, 0.5, 0.2448], ["Cu", "1a", 0, 0, 0], ["Au", "1c", 0.5, 0.5, 0.5], ["Au", "1d", 0, 0, 0.5], ["Au", "2g", 0, 0.5, 0.8744], ["Ga", "1b", 0.5, 0.5, 0], ["Ga", "2g", 0, 0.5, 0.6269]], "relaxed_in": "r²SCAN", "starting_structure": "a calculated one from the Alexandria database"}, "ground_state": {"method": "r²SCAN", "program": "dft", "energy_above_hull_meV_per_atom": 30, "magnetic_order": "none"}, "notes_on_the_results": {"notes": ["The parameters are for atoms at rest. Velocities are for the γ ray of 77.3 keV. The splitting has the sign of eQVzz, for the ground level's tabulated quadrupole moment Q of +547 mb (Stone, IAEA, INDC(NDS)-0833, 2021). A site's number counts its element's sites in the structure's order.", "At Au1 the isomer shift comes out as +3.77 mm/s.", "At Au2 the isomer shift comes out as +3.65 mm/s.", "At Au3 the isomer shift comes out as +4.91 mm/s.", "By Löwdin's projections in the DFT code, Au1's d orbitals hold 9.61 electrons, and dxy + dx²−y² − (dxz + dyz)/2 − dz² is 0.00, with z along the axis of Vzz; Au2's d orbitals hold 9.61 electrons, and dxy + dx²−y² − (dxz + dyz)/2 − dz² is 0.00, with z along the axis of Vzz; Au3's d orbitals hold 9.62 electrons, and dxy + dx²−y² − (dxz + dyz)/2 − dz² is −0.05, with z along the axis of Vzz. These counts move charge from anions to cations, so they compare only between sites with like neighbours, and to about 0.03 electron. A positive imbalance makes Vzz more positive, but uneven p orbitals, which aren't counted, often outweigh it.", "The isomer shift is against a source in Pt, from the density at the nucleus by a straight line that is fitted to the measured shifts of 12 sites. It misses those by nearly a fifth of their range, so the shift isn't given as a value."]}, "run_times": {"this_property": ["r²SCAN single point with electric field gradients (10 atoms, 1,960 k-points): 1.8 min on 4 vCPUs (Intel Xeon).", "r²SCAN single point with electric field gradients on a coarser k-mesh as a check (10 atoms, 864 k-points): 4.5 min on 4 vCPUs (Intel Xeon).", "r²SCAN single point (10 atoms, 432 k-points): 53 s on 4 vCPUs (AMD EPYC).", "Together these used 29 vCPU-minutes."]}}